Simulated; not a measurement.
{"formula": "C15H12Cl2N2O3", "space_group": "Cc", "property": "relaxed structure and formation energy", "method": {"name": "r²SCAN+rVV10", "program": "dft", "known_error": "On molecular and organic crystals with hydrogen in our tests, none with a Hubbard U, it put 14 formation energies 0.1 eV per atom below their measured enthalpies, and made volumes 5% too small, on average. Its competing phases and elements may have used any of our builds. Put on one zero, their energies agreed within 0.13 meV per atom in nine of ten, but about one magnetic run in fifty ended in another state."}, "notes": ["The hull is built from a list of measured and predicted phases of these elements, in the same method. Most of those were relaxed by a learned potential and then loosely by DFT, which in a few left the potential's cell as it was.", "The formation energy leaves out zero-point energy, which matters with so much hydrogen, and in our tests those of compounds rich in N–H bonds lay 0.06 to 0.19 eV per atom below their measured enthalpies.", "The cohesive energy is relative to free atoms, and not to free molecules.", "An organic compound can lie far above the hull and still keep, since its bonds change only over high barriers.", "The groups are judged by their atoms' distances, and leave out bonds to metals.", "A label such as C1 counts that element's sites, in the structure's order.", "The formation energy is relative to graphite, H₂ molecules, O₂ molecules, N₂ molecules and Cl₂ molecules.", "Our list of phases has no other structure of this formula, so none was compared.", "In a crystal of molecules, the gap in r²SCAN+rVV10 was typically 35 to 45% narrower than by G₀W₀ in our tests."], "values": {"formation_energy_eV_per_atom": -0.177, "energy_above_hull_meV_per_atom": 321, "cohesive_energy_eV_per_atom": 5.01, "band_gap_eV": 2.54, "gap_is_direct": true, "least_direct_gap_eV": 2.54, "density_g_per_cm3": 1.62, "volume_Å3_per_atom": 10.22, "magnetic_order": "none", "covalent_groups_of_non_metals_per_formula_unit": {"C15H12Cl2N2O3": 1}, "dimensions_of_bonding": 0, "is_polar": true, "nearest_neighbours_Å": {"H–N": 1.02, "H–O": 1.02, "C–H": 1.08, "C–O": 1.23, "C–N": 1.29, "C–C": 1.38, "C–Cl": 1.73}, "neighbours": {"C1, C2, C4, C8, C12 and C14": "1 H at 1.08 Å and 2 C at 1.38 to 1.40 Å (C–C–C 119 to 122°)", "C3": "3 H at 1.09 Å and 1 O at 1.43 Å", "C5 and C6": "2 C at 1.38 to 1.40 Å (121 to 122° apart) and 1 Cl at 1.73 to 1.74 Å", "C7 and C15": "1 O at 1.33 to 1.36 Å and 2 C at 1.39 to 1.42 Å", "C9 and C13": "3 C at 1.40 to 1.48 Å", "C10": "1 H at 1.09 Å, 1 N at 1.29 Å and 1 C at 1.45 Å (N–C–C 118°)", "C11": "1 O at 1.23 Å, 1 N at 1.37 Å and 1 C at 1.48 Å", "H1, H2, H3, H4, H5, H7, H8, H9, H11 and H12": "1 C at 1.08 to 1.09 Å", "H6": "1 O at 1.02 Å, facing 1 N at 1.59 Å (O–H···N 149°)", "H10": "1 N at 1.02 Å, facing 1 O at 1.87 Å (N–H···O 128°)", "O1": "1 H at 1.02 Å and 1 C at 1.33 Å", "O2": "1 C at 1.23 Å", "O3": "2 C at 1.36 and 1.43 Å (119° apart)", "N1": "1 C at 1.29 Å and 1 N at 1.34 Å (C–N–N 121°)", "N2": "1 H at 1.02 Å, 1 N at 1.34 Å and 1 C at 1.37 Å (N–N–C 118°)", "Cl1 and Cl2": "1 C at 1.73 to 1.74 Å"}, "lowest_mixture_of_other_formulas": [{"formula": "C", "share_of_atoms": 0.426}, {"formula": "NH4Cl", "space_group": "P-43m", "share_of_atoms": 0.353, "formation_energy_eV_per_atom": -0.706, "structure_is_from": "the Materials Project"}, {"formula": "H2O", "space_group": "R-3", "share_of_atoms": 0.176, "formation_energy_eV_per_atom": -1.067, "structure_is_from": "the Materials Project"}, {"formula": "CO2", "space_group": "Pa-3", "share_of_atoms": 0.044, "formation_energy_eV_per_atom": -1.384, "structure_is_from": "the Materials Project"}], "energy_above_that_mixture_meV_per_atom": 321}, "structure": {"cell": {"a": 10.325, "b": 12.654, "c": 10.682, "beta": 95.04}, "sites": [["C", "4a", 0, 0.0188, 0], ["C", "4a", 0.0087, 0.1034, 0.0829], ["C", "4a", 0.0272, 0.276, 0.2469], ["C", "4a", 0.1482, 0.3612, 0.7936], ["C", "4a", 0.1585, 0.2713, 0.7212], ["C", "4a", 0.1912, 0.3575, 0.9208], ["C", "4a", 0.2117, 0.1773, 0.7721], ["C", "4a", 0.2451, 0.2667, 0.9749], ["C", "4a", 0.2553, 0.1758, 0.9016], ["C", "4a", 0.3049, 0.0795, 0.9609], ["C", "4a", 0.3581, 0.1812, 0.3642], ["C", "4a", 0.3989, 0.3697, 0.339], ["C", "4a", 0.4047, 0.2828, 0.4203], ["C", "4a", 0.444, 0.4682, 0.3779], ["C", "4a", 0.4593, 0.298, 0.545], ["H", "4a", 0.0217, 0.3538, 0.2897], ["H", "4a", 0.0388, 0.057, 0.5321], ["H", "4a", 0.0573, 0.0929, 0.1758], ["H", "4a", 0.1285, 0.2527, 0.2431], ["H", "4a", 0.1044, 0.4321, 0.7521], ["H", "4a", 0.2552, 0.0333, 0.7557], ["H", "4a", 0.2773, 0.2629, 0.074], ["H", "4a", 0.3322, 0.0799, 0.062], ["H", "4a", 0.3579, 0.3574, 0.2433], ["H", "4a", 0.3734, 0.104, 0.5369], ["H", "4a", 0.4347, 0.4659, 0.8133], ["H", "4a", 0.4763, 0.2814, 0.8014], ["O", "4a", 0.2189, 0.0925, 0.6986], ["O", "4a", 0.3262, 0.1719, 0.2507], ["O", "4a", 0.4637, 0.2135, 0.6232], ["N", "4a", 0.3111, 0.0037, 0.3917], ["N", "4a", 0.3514, 0.0961, 0.4426], ["Cl", "4a", 0.0985, 0.2722, 0.5649], ["Cl", "4a", 0.1703, 0.4686, 0.0124]], "relaxed_in": "r²SCAN+rVV10", "before_relaxation": {"source": "a measured one from the Crystallography Open Database", "space_group": "Cc", "cell": {"a": 10.845, "b": 12.773, "c": 10.853, "beta": 96.69}, "sites": [["C", "4a", 0, 0.025, 0], ["C", "4a", 0.0087, 0.1075, 0.0819], ["C", "4a", 0.027, 0.28, 0.2455], ["C", "4a", 0.153, 0.3584, 0.7941], ["C", "4a", 0.1613, 0.2703, 0.7227], ["C", "4a", 0.1943, 0.3541, 0.9188], ["C", "4a", 0.2124, 0.1772, 0.7734], ["C", "4a", 0.2457, 0.2643, 0.9723], ["C", "4a", 0.2545, 0.1747, 0.9002], ["C", "4a", 0.3035, 0.0785, 0.959], ["C", "4a", 0.3598, 0.1781, 0.3668], ["C", "4a", 0.4026, 0.3646, 0.3429], ["C", "4a", 0.4079, 0.2793, 0.4226], ["C", "4a", 0.4461, 0.4618, 0.3801], ["C", "4a", 0.4613, 0.2949, 0.5449], ["H", "4a", 0.0278, 0.3467, 0.2865], ["H", "4a", 0.0308, 0.0403, 0.5259], ["H", "4a", 0.0465, 0.098, 0.1625], ["H", "4a", 0.1108, 0.2567, 0.2426], ["H", "4a", 0.1199, 0.42, 0.7586], ["H", "4a", 0.2422, 0.0427, 0.7389], ["H", "4a", 0.2745, 0.2632, 0.0564], ["H", "4a", 0.3295, 0.0763, 0.0437], ["H", "4a", 0.3681, 0.3555, 0.261], ["H", "4a", 0.3707, 0.102, 0.5264], ["H", "4a", 0.4392, 0.4822, 0.8251], ["H", "4a", 0.4835, 0.27, 0.7904], ["O", "4a", 0.2185, 0.0943, 0.6977], ["O", "4a", 0.3274, 0.1694, 0.2556], ["O", "4a", 0.4664, 0.2101, 0.6228], ["N", "4a", 0.31, 0.0026, 0.3918], ["N", "4a", 0.3535, 0.0952, 0.4436], ["Cl", "4a", 0.1048, 0.2732, 0.5667], ["Cl", "4a", 0.1785, 0.4647, 0.0099]]}}, "measured": ["Measured at 298 K: a = 10.845 Å, b = 12.773 Å, c = 10.853 Å and β = 96.69° (Zeitschrift für Kristallographie - New Crystal Structures 226, 599, 2011; COD 8103226). The relaxed volume is 6.9% smaller. In the measured cell, the relaxed fractional coordinates put every atom but H within 0.10 Å of its measured place, and every H within 0.27 Å. A measured place of H is often rough, above all where it was found with X-rays, which hardly see H and put it too near the atom that it is bonded to."], "notes_on_the_results": {"notes": ["DFT reaches this structure both by itself and after a learned potential has taken the relaxation's first steps. No distortion of lower symmetry was looked for, except any that an order of spins or orbitals brings, so the crystal may be unstable against one.", "Its volume ends 7% smaller than in the measured structure from which it began. The calculation leaves out thermal and zero-point expansion.", "The strongest bonds, judged by their lengths, form separate C₁₅H₁₂O₃N₂Cl₂ groups, and the shortest contact between those is H–H at 2.15 Å. Between atoms other than H it is O–O at 3.12 Å.", "No moments survive from a start with parallel spins.", "The band gap is direct, at the zone-boundary point k = (0, 1, 0). The valence bands are as high at the zone-boundary point k = (0.5, 0.5, 0), to within 0.01 eV. Here k is in the reciprocal axes of the conventional cell."]}, "run_times": {"relaxation_and_ground_state": ["The learned potential PET-MAD, first guess at the structure, which DFT may not use (68 atoms): 45 s on 4 vCPUs (Intel Xeon).", "r²SCAN+rVV10 single point, 2 runs (68 atoms, 18 k-points, spin-polarised): 19 to 25 s each on 16 vCPUs (AMD EPYC).", "r²SCAN+rVV10 relaxation, 4 runs (68 atoms): from 10 s (18 k-points, 2 steps) to 55 s (18 k-points, 14 steps) on 16 vCPUs, summing to 2.1 min.", "r²SCAN+rVV10 single point with band energies, 2 runs (68 atoms, 18 k-points): 17 s (bands at 28 k-points) and 28 s (bands at 53 k-points) on 16 vCPUs (AMD EPYC).", "Together these used 61 vCPU-minutes."]}}